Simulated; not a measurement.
{"formula": "Ni3Pd2Ga8", "space_group": "Cmmm", "property": "plasma frequency and Fermi velocity", "method": {"name": "r²SCAN", "program": "The DFT code and BoltzTraP2 26.3.1", "known_error": "In our tests on 28 metals, its plasma frequencies missed the measured ones by 13% in the median and were mostly too high, most of all in the magnets Fe and FeSn, at 1.7 and 2.6 times the measured."}, "notes": ["BoltzTraP2 interpolated the bands from 469 irreducible k-points. The sums over the Fermi surface are at 300 K, without spin–orbit coupling. The plasma frequency is Drude's, unscreened. All electrons are taken to have one mean free path λ, which isn't calculated. Correlations that make electrons heavier are left out."], "values": {"plasma_frequency_eV": 5.77, "rms_fermi_velocity_1e5_m_per_s": 7.17, "resistivity_times_mean_free_path_1e-16_ohm_m2": 11.6, "lowest_plasma_frequency_eV": 5.33, "highest_plasma_frequency_eV": 6.08, "resistivity_times_mean_free_path_along_best_axis_1e-16_ohm_m2": 10.0, "resistivity_times_mean_free_path_along_worst_axis_1e-16_ohm_m2": 13.1}, "structure": {"cell": {"a": 7.989, "b": 12.176, "c": 4.006}, "sites": [["Ni", "2a", 0, 0, 0], ["Ni", "4h", 0.2394, 0, 0.5], ["Pd", "4i", 0, 0.2521, 0], ["Ga", "4j", 0, 0.1257, 0.5], ["Ga", "4j", 0, 0.3881, 0.5], ["Ga", "8p", 0.2434, 0.3818, 0]], "relaxed_in": "r²SCAN", "starting_structure": "a calculated one from the Alexandria database"}, "ground_state": {"method": "r²SCAN", "program": "dft", "energy_above_hull_meV_per_atom": 63, "magnetic_order": "none"}, "notes_on_the_results": {"notes": ["The plasma frequency is 6.08 eV along c, 5.86 along b and 5.33 along a, with a root mean square of 5.77. On their own k-mesh, these sums have 0.37 states per eV and atom at the Fermi level.", "The resistivity times λ is 10.0 × 10⁻¹⁶ Ω m² along c, 12.1 along b and 13.1 along a, with a harmonic mean of 11.6."]}, "run_times": {"this_property": ["r²SCAN single point with band energies, 5 runs (13 atoms, 250 k-points): from 20 s (bands at 180 k-points) to 35 s (bands at 469 k-points) on 16 vCPUs (Intel Xeon), summing to 2.3 min.", "BoltzTraP2, band interpolation and Boltzmann transport, 3 runs (13 atoms, 8 bands): from 8 s (180 irreducible k-points) to 11 s (469 irreducible k-points) on 4 vCPUs (AMD EPYC), summing to 28 s.", "Together these used 38 vCPU-minutes."]}}